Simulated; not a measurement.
{"step": "CH2CNHCH* → CH2CNHC* + H*", "face": "CoSi(100)", "about": "Part of a network of reactions for the thermal atomic layer deposition of CoSi on itself. The slab was cut from the crystal at rev-vdW-DF2's lattice (a = 4.419 Å), and is 7.5 Å thick, with its lowest 50% of atoms held and Co and Si outermost. In rev-vdW-DF2 it had the lowest surface energy, by only 1 to 3%, of 29 endings of 6 low-index faces that aren't polar, each in its smallest cell, at chemical potentials midway between those of the film's equilibria with its two neighbouring solids. In rev-vdW-DF2's tests of this slab with Cl, CO and an adatom, a finer k-mesh than the energies' moved an energy of adsorption by up to 0.008 eV (0.5%), a wider cell (where the site was the same) by 0.005 eV (0.3%), and more held layers by 0.01 eV (0.7%), where the percentages are of those energies' mean size. The clean slab has no moment in rev-vdW-DF2, but r²SCAN+rVV10 has a magnetic state that is 20 meV an atom lower, which isn't used.", "method": "Plane-wave PAW DFT in our DFT code. rev-vdW-DF2 made the structures and vibrations, from starts that learned potentials proposed, and r²SCAN+rVV10, optB88-vdW and RPBE are single points on those structures. optB88-vdW is close kin to rev-vdW-DF2, so their agreement shows little, and RPBE has no dispersion, so it binds large fragments too weakly. A star marks what is adsorbed. Each fragment is alone in its cell on a clean face, where a film that grows is crowded and rough. Energies are electronic, with no zero-point energy unless they say so. The slab is Co48Si48, with its lowest 48 atoms held, in a cell of 1.17 nm² by 22.5 Å, with a dipole correction. Its k-mesh is 2×2 shifted for structures and 3×3 for energies, which are extrapolated from a Gaussian smearing of 0.2 eV. Each energy had a search for lower electronic states. rev-vdW-DF2's also tested for a magnet, and the other methods have spin only where it found one. Wavenumbers are with the slab held still, so by the reduced mass the stretch of a bond to one of its atoms is too low, by up to about half where that atom is much the lighter. Reactants and products are each at their lowest found, and apart, from runs that aren't among those timed here. Atoms count as bonded within 1.22 times the sum of their covalent radii plus 0.1 Å, and hollows of different stacking aren't told apart.", "search": "The learned potential PET-MAD began 18 scans and 40 guesses with the bonds half made, and refined the lowest, which it also tried at 24 other places. Another learned potential climbed from 32 copies of the lowest tops. DFT tried 1 of the lowest paths, and a lower one may exist. Moves between sites and conformers are taken to be faster than the step. One calculator jumped between all these structures, which is the likely cause of any warning on its trajectory's energy.", "known_errors": ["Against 15 barriers of small molecules on Ru, Rh, Ir and NiAl, derived from measurements (three are those of functionals that match molecular beams, one of them RPBE), the mean absolute error was 0.41 eV (46% of the mean size) in rev-vdW-DF2, 0.50 (55%) in r²SCAN+rVV10, 0.35 (39%) in optB88-vdW and 0.16 (18%) in RPBE. On average rev-vdW-DF2 put the 7 from the gas 0.56 eV (77%) too low, the 5 splittings on the surface 0.29 eV (31%) too low and the 3 recombinations 0.28 eV (22%) too high. In rev-vdW-DF2, 29 differences between them of over 0.2 eV (0.87 on average) were 58% off, and 86% had the right sign. So rev-vdW-DF2 missed our pass mark (0.2 eV and 25%, with differences under 50% off and 85% right in sign). RPBE met it. Trends between faces are barely tested. No measured case had a halogen, a precursor or a large ligand, or was on Mo or a silicide.", "A random 162 steps were searched again on PET-MAD alone, about three times as hard and from another seed. In rev-vdW-DF2 its top was over 0.1 eV lower (about 14% of a typical barrier) in 24, and that much higher in 11. Only 10 of the lower ones were converged saddles that lead to the products, and those were at most 0.5 eV lower.", "As a test of the program alone, VASP made r²SCAN+rVV10 single points on the same structures for 1099 steps of smaller fragments without spin. Its barriers differed from our DFT code's by a mean 0.004 eV (0.6% of their mean size), and by at most 0.03."], "outcome": "The top is a saddle that was converged on DFT's forces, with a negative curvature along its mode. DFT relaxations from its two sides gave the structures before and after it. Those could stop at 0.05 eV/Å, so either may be a shelf and no true minimum.", "top_above_the_reactants_eV": {"rev-vdW-DF2": 0.85, "r²SCAN+rVV10": 0.8, "optB88-vdW": 0.98, "RPBE": 1.07, "range": "0.27 eV, 29% of their mean size (0.18 eV without RPBE)"}, "reaction_energy_eV": {"rev-vdW-DF2": 0.64, "r²SCAN+rVV10": 0.63, "optB88-vdW": 0.74, "RPBE": 0.81, "range": "0.18 eV, 26% of their mean size (0.11 eV without RPBE)", "signs": "agree"}, "rates": {"about": "By transition-state theory, at kT/h over the highest in free energy of the top and the two sides, with no tunnelling, diffusion or count of equivalent paths. Where two fragments meet, a constant is per site, and is to be multiplied by both coverages. The adsorbate's atoms vibrate harmonically on a rigid slab, with imaginary modes and those under 50 cm⁻¹ raised to that, which understates the entropy of what is loosely bound.", "°C": [200, 300, 400], "forward": {"rev-vdW-DF2_zero_point_change_to_the_top_eV": -0.14, "rev-vdW-DF2_prefactor_over_the_top_at_300_°C_per_s": "5.4e+12", "log10_rate_constant_per_s": {"rev-vdW-DF2": [5.2, 6.5, 7.5], "r²SCAN+rVV10": [5.7, 7.0, 7.9], "optB88-vdW": [3.7, 5.3, 6.5], "RPBE": [2.8, 4.6, 5.8], "range": [2.9, 2.4, 2.1], "range_without_RPBE": [2.0, 1.7, 1.4]}}, "backward": {"rev-vdW-DF2_zero_point_change_to_the_top_eV": 0.0, "rev-vdW-DF2_prefactor_over_the_top_at_300_°C_per_s": "5.7e+12", "log10_rate_constant_per_s": {"rev-vdW-DF2": [10.6, 11.0, 11.3], "r²SCAN+rVV10": [10.9, 11.2, 11.5], "optB88-vdW": [10.2, 10.7, 11.0], "RPBE": [10.0, 10.5, 10.8], "range": [0.9, 0.7, 0.7], "range_without_RPBE": [0.7, 0.5, 0.5]}}}, "in_rev-vdW-DF2": {"apart": {"CH2CNHCH*": "C to 1 Co (×2); C to 1 Co and 1 Si", "CH2CNHC*": "C to 2 Co and 1 Si; C to 1 Co and 1 Si; C to 1 Co", "H*": "H to 1 Co and 1 Si"}, "along_the_path": {"before": {"eV_against_the_top_on_the_structures_mesh": -0.32, "parting_C1–H2_Å": 1.14, "bonded": "C to 2 Co; C to 1 Co and 1 Si; C to 1 Co"}, "top": {"eV_against_the_top_on_the_structures_mesh": 0.0, "parting_C1–H2_Å": 1.59, "bonded": "C to 2 Co and 1 Si; H to 1 Co; C to 1 Co and 1 Si; C to 1 Co"}, "after": {"eV_against_the_top_on_the_structures_mesh": -0.24, "parting_C1–H2_Å": 2.39, "bonded": "C to 2 Co and 1 Si; H to 1 Co; C to 1 Co and 1 Si; C to 1 Co"}}, "at_the_top": {"bonds_to_the_slab_Å": {"C1–Co(s)": [1.81, 1.92], "C1–Si(s)": [2.29], "H2–Co(s)": [1.53], "C5–Si(s)": [1.88], "C5–Co(s)": [2.13], "C6–Co(s)": [2.12]}, "own_bonds_Å": {"C1–N3": 1.35, "N3–H4": 1.03, "N3–C5": 1.42, "C5–C6": 1.4, "C6–H7": 1.09, "C6–H8": 1.09}, "bader_charge_e": -1.22, "bader_charges_e": {"C1": 0.03, "H2": -0.08, "N3": -1.12, "H4": 0.39, "C5": -0.38, "C6": -0.12, "H7": 0.02, "H8": 0.05}, "work_function_eV": {"clean": 4.79, "with_it": 4.35}, "d_band_centre_of_the_bonded_atoms_when_clean_eV": -1.15, "largest_move_of_a_slab_atom_Å": 0.24, "wavenumbers_cm-1": "674i 182 208 304 331 366 429 463 482 596 621 704 726 851 924 1142 1248 1294 1393 1449 1869 3014 3100 3346", "structure_Å": "C1 0.00 0.00 0.87; H2 -1.43 -0.27 1.53; N3 0.53 0.75 1.87; H4 -0.11 1.16 2.56; C5 1.71 1.47 1.57; C6 1.94 2.75 2.10; H7 1.24 3.17 2.83; H8 2.97 3.12 2.17; Co(s) 0.90 -0.71 -0.66; Si(s) -0.16 1.54 -0.81; Co(s) -1.57 -0.24 0.00; Si(s) 2.63 0.75 0.10; Co(s) 1.45 2.94 0.05"}}, "run_times": ["a search for a fragment's poses with the learned potential PET-MAD (104 atoms): 851 s on 16 vCPUs (Intel Xeon).", "a search for a step's saddles with the learned potential PET-MAD (104 atoms): 748 s on 16 vCPUs (AMD EPYC).", "rev-vdW-DF2 search for a saddle and its ends in our DFT code, with the learned potential PET-MAD choosing the steps (104 atoms): 416 s on 16 vCPUs (AMD EPYC).", "rev-vdW-DF2 relaxation of a slab in our DFT code (96 atoms): 26 s on 16 vCPUs (AMD EPYC).", "rev-vdW-DF2 single point on a slab in our DFT code, with a search for lower electronic states, 3 runs (96 to 104 atoms): 20 to 2,567 s each on 16 vCPUs (AMD EPYC, Intel Xeon).", "r²SCAN+rVV10 single point on a slab in our DFT code, with a search for lower electronic states, 2 runs (96 to 104 atoms): 140 to 144 s each on 16 vCPUs (AMD EPYC).", "optB88-vdW single point on a slab in our DFT code, with a search for lower electronic states, 2 runs (96 to 104 atoms): 38 to 91 s each on 16 vCPUs (AMD EPYC, Intel Xeon).", "RPBE single point on a slab in our DFT code, with a search for lower electronic states, 2 runs (96 to 104 atoms): 33 to 45 s each on 16 vCPUs (AMD EPYC).", "searches for saddles and their ends with a learned potential, and not DFT (104 atoms): 6 s on one shared H100.", "rev-vdW-DF2 force constants of an adsorbate by finite differences in our DFT code, 2 runs (104 atoms): 492 to 1,363 s each on 16 vCPUs (Intel Xeon)."]}